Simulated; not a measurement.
{"formula": "Ca2ScCrO6", "space_group": "P2_1/c", "property": "dielectric response", "method": {"name": "PBEsol+U (U = 2.8 eV on Cr) perturbation theory, at 0 K", "program": "dft", "known_error": "In our tests of PBEsol on magnetic insulators, nearly all with a U, the electronic permittivity was typically 17% above the measured one (17 crystals, whose mean errors ran from 5 to 40%), and the static one typically 15% off, mostly too high, and at worst by about 43% (19, many measured at room temperature)."}, "notes": ["The remaining notes are on the crystal's structure and ground state.", "r²SCAN+U can choose the wrong magnetic order, or give one to a crystal that really has none."], "structure": {"cell": {"a": 5.346, "b": 5.494, "c": 9.327, "beta": 124.47}, "sites": [["Ca", "4e", 0.2599, 0.0494, 0.7512], ["Sc", "2a", 0, 0, 0], ["Cr", "2d", 0.5, 0, 0.5], ["O", "4e", 0.1816, 0.0241, 0.262], ["O", "4e", 0.2647, 0.6885, 0.0395], ["O", "4e", 0.3526, 0.216, 0.0448]], "relaxed_in": "r²SCAN+U (U = 1 eV on Cr)", "starting_structure": "a calculated one from the Alexandria database"}, "values": {"static_permittivity": null, "electronic_permittivity": null, "ionic_permittivity": null, "refractive_index": null, "principal_refractive_indices": null, "birefringence": null, "reflectance_below_the_gap": null, "electronic_polarisability_Å3_per_formula_unit": null, "static_permittivity_tensor": null, "electronic_permittivity_tensor": null, "born_charges_e": null, "infrared_active_frequencies_cm-1": null, "permittivity_that_each_adds": null, "other_optical_frequencies_cm-1": null, "highest_polar_longitudinal_frequency_cm-1": null}, "ground_state": {"method": "r²SCAN+U", "program": "dft", "energy_above_hull_meV_per_atom": 84, "magnetic_order": "ferromagnetic"}, "notes_on_the_results": {"notes": ["No permittivity is given. In r²SCAN+U the gap is under 0.3 eV, so the crystal was relaxed again in PBEsol+U, with a U of 2.8 eV on Cr. These results are for that crystal, and the structure that is given is the one from which it began. The new cell is 1.2% smaller. In PBEsol+U the crystal has no gap, so it screens a steady field completely.", "The remaining notes are on the crystal's structure and ground state.", "The gap depends on the magnetic order: on the k-points of the final runs in r²SCAN+U, an order with opposed spins at +8.7 meV per Cr has a gap about 0.4 eV wider than the given order's.", "In our tests on oxides of tetravalent or pentavalent Cr, so narrow a gap in r²SCAN with a U was typically a quarter of HSE06's. So it may be several times too narrow, though the only one that we could set against measurement was too wide."]}, "run_times": {"this_property": ["PBEsol+U single point, 12 runs (20 atoms, spin-polarised): from 11 s (24 k-points, light settings) to 38 s (36 k-points) on 4 vCPUs (Intel Xeon), summing to 4.8 min.", "PBEsol+U single point (20 atoms, 392 k-points, spin-polarised): 31 s on 16 vCPUs (Intel Xeon).", "PBEsol+U search for the lowest filling of the orbitals, 2 runs (20 atoms, 12 k-points, spin-polarised, light settings): 12 s to 3.1 min each on 4 vCPUs (Intel Xeon).", "PBEsol+U relaxation (20 atoms, 200 k-points, spin-polarised, 8 steps): 56 s on 16 vCPUs (Intel Xeon).", "PBEsol+U single point with band energies, 3 runs (20 atoms, 392 k-points, spin-polarised): from 31 s (bands at 311 k-points) to 40 s (bands at 30 k-points) on 16 vCPUs, summing to 1.8 min.", "Together these used 85 vCPU-minutes."]}}